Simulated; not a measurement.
{"formula": "CsSCN", "space_group": "Pnma", "property": "the elastic constants, and the bulk, shear and Young's moduli", "method": {"name": "small strains, starting from the crystal as relaxed in BEEF-vdW", "program": "VASP 6.6.1", "run_in": "BEEF-vdW", "as_run": ["VASP strained the relaxed crystal, in BEEF-vdW."], "in_general": "The cell is strained slightly along each independent direction, its atoms are relaxed, and the elastic constants are read from the stresses, in the ground state's own method and magnetic order. The moduli are Hill's means for a dense polycrystal at 0 K. They say how a perfect crystal gives at first, and nothing of when it yields or breaks. Our DFT code, VASP or ABINIT gives the forces and stresses, and our own scripts fit the constants to them. Outside our DFT code they also relax the atoms, and they correct VASP's stress for its cutoff."}, "notes": ["VASP strained the relaxed crystal, in BEEF-vdW."], "values": {"bulk_modulus_in_GPa": 11, "shear_modulus_in_GPa": 4, "Young's_modulus_in_GPa": 10}, "structure": {"cell": {"a": 8.311, "b": 6.574, "c": 8.621}, "sites": [["Cs", "4c", 0.1797, 0.25, 0.1041], ["C", "4c", 0.1807, 0.25, 0.5542], ["N", "4c", 0.2903, 0.25, 0.4661], ["S", "4c", 0.0317, 0.25, 0.6786]], "relaxed_in": "BEEF-vdW", "starting_structure": "a calculated one from the Materials Project"}, "notes_on_the_results": {"notes": ["Elastic constants in GPa (atoms relaxed under strains of about 1%, x along a and y in the plane of a and b): C₁₁ = 17.1, C₁₂ = 5.7, C₁₃ = 11.3, C₂₂ = 15.9, C₂₃ = 4.7, C₃₃ = 20.0, C₄₄ = 1.8, C₅₅ = 6.7, C₆₆ = 2.7.", "A polycrystal, by Hill's mean: bulk modulus 10.5 GPa, shear modulus 3.8 GPa, Young's modulus 10.2 GPa, Poisson's ratio 0.34."]}, "run_times": {"this_calculation": ["The learned potential PET-OMat, finite-difference Hessian to precondition DFT's relaxation, 7 runs (16 atoms): 9 to 16 s each on 4 vCPUs, summing to 90 s.", "VASP, BEEF-vdW relaxation in a fixed cell for the elastic constants, 7 runs (16 atoms, 54 k-points): from 2.2 min (2 steps) to 11 min (6 steps) on 32 vCPUs, summing to 48 min.", "Together these used 26 vCPU-hours."]}}